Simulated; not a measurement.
{"property": "XPS core-level shifts at a defect", "host": "zinc-blende ZnS", "formula": "ZnS", "space_group": "F-43m", "defect": "Pb on a site of Zn", "symbol": "Pb_Zn(+2)", "charge": 2, "series": ["Core-level shifts of the host's atoms around a guest on a site of Zn in zinc-blende ZnS"], "method": "Every value is calculated by DFT, and not measured, in the plane-wave PAW program VASP 6.6.1. The cell has 216 sites, on a lattice from r²SCAN in our DFT code, with one mean-value k-point, a cutoff of 320 eV, a finer grid for the density than usual and the PAW files Pb_d, S_GW and Zn. The start is the lowest state of this charge in an earlier search of many sites, shapes and spins, in r²SCAN and HSE06. Its relaxation is in the meta-GGA r²SCAN, as a closed shell. That state's bonds, charges and core levels are used to choose at most three atoms, within 5.5 Å of the defect. On that structure, r²SCAN, the screened hybrid HSE06 and the GGA PBEsol give each one's binding energy as the difference of two total energies (ΔSCF), without and with a whole core hole. Its electron leaves the cell, the valence electrons relax, and the atoms and the other core electrons are held. The hole has no spin, and there is no spin–orbit coupling. Such an energy holds a constant of the PAW file, so only its shift is given, from a reference in the same supercell. Our own code aligns each cell with the perfect one by its far atoms' core levels, and takes out the potential of a charged defect's images, as Kumagai and Oba's point charges (Phys. Rev. B 89, 195205) in the crystal's calculated static permittivity. Bader charges are from critic2, with the smooth valence density summed in the whole density's basins, so they can differ from all-electron ones. The warm-ups start from neutral atoms' density, which in a charged cell draws a harmless warning from VASP's mixer (BRMIX).", "definitions": "A positive shift is to a higher binding energy. It's that between two peaks of one sample, with one Fermi level, in the limit of few defects. A defect that moves the Fermi level also moves all the peaks together, which isn't counted. A charged defect's own potential is counted, with no screening by free carriers or by a nearby defect of the other sign. The initial-state part is from the Kohn–Sham core level in the ground state, and the screening part is the rest, which is negative where the electrons screen the hole better than at the reference. The final state is the one that an SCF with a closed shell reached, and there are no satellites, widths or intensities. Few atoms lie beside a dilute defect, so a shift doesn't show that its peak could be seen. A small v is a vacancy.", "lab_check": "This method missed its lab check, whose mark was a mean miss of 25%. On 36 shifts of a host's atom with one or two known bonds changed, r²SCAN's mean miss was 0.63 eV, or 56% of the measured shifts' mean size (59% in HSE06 and 52% in PBEsol). Of the 34 that were measured at 0.3 eV or more, it gave 33 the right sign and 1 almost no shift, but it gave the smaller shift of Si–H in silicon the wrong sign. All are lines of O, C, Si, Ge or As, so no metal's line was checked, and none was measured at a lone defect in a bulk crystal. They are of the same bond at a surface, at an interface or in a film, where its strain, screening and charge differ. Our shift was too large in 13 of the 14 where our defect was charged (mostly O–H), and too small in 15 of the 22 where it was neutral. On 6 shifts between two forms of a guest, mostly in heavily doped or implanted samples, r²SCAN's mean miss was 2.55 eV (89%), with every sign right. Most of that miss is from two shifts in SiO₂ between forms of opposite charge, which it made about 2.5 times too large.", "known_error": "In our tests in r²SCAN, a cell about twice as large moved 35 shifts at 16 charged defects by a mean 0.02 eV (1.5% of their mean size) and at most 0.08, and 12 shifts at 6 neutral ones by a mean 0.04 eV (6%) and at most 0.15, at a deep defect in silicon. A cutoff of 600 eV with harder PAW files for the light elements moved 20 shifts by a mean 0.01 eV (0.7%). Like atoms' core levels in the perfect cells differ by up to 0.04 eV, and mostly by under 0.01, so a shift of under 0.1 eV means little. Searching 47 defects again, with three times the random moves, found a state that was over 0.1 eV lower at 5 of their 154 stable charges (3%), all in oxides.", "notes": ["Pb's PAW file holds its 5s and 5p shells frozen. It wasn't tested, but in our tests on gas molecules such files made W's and Pt's 4f shifts 31 and 4% larger than all-electron ΔSCF's in PySCF.", "In our tests on a few gas molecules, the frozen core of this PAW file for S made S 2p shifts about 6% larger than all-electron ΔSCF's in PySCF."], "lines": [{"line": "Pb 4f", "atom": "Pb1", "which": "the defect's own Pb", "neighbours_in_r²SCAN": "4 S at 2.52 Å", "Bader_charge_in_r²SCAN_e": 1.21, "against": "the line of Pb_Zn(0) in the same crystal", "no_value": {"r²SCAN": "With the core hole, a level was partly filled."}}, {"line": "S 2p", "atom": "S5", "which": "the S whose bonds the defect changes most, or one of several such, which is on or near a site of its own, 2.5 Å from the nearest part of the defect", "neighbours_in_r²SCAN": "3 Zn at 2.42 Å and 1 Pb at 2.52 Å", "Bader_charge_in_r²SCAN_e": -0.79, "against": "the line of S in the perfect crystal", "note": "With the hole the lowest empty level lies only 0.03 eV in r²SCAN above the highest filled one, at this k-point, and the far atoms feel only part of the charge that they do of a hole in the perfect crystal (55% in r²SCAN). So some charge may have fallen towards that hole, or another final state may lie close by, and this shift is less sure.", "shift_eV": {"r²SCAN": 1.17, "HSE06": 1.34}, "no_value": {"PBEsol": "With the core hole, a level was partly filled."}, "agreement_between_methods": "The two methods agree on the sign. They span 0.17 eV, or 14% of their mean size.", "parts_in_r²SCAN_eV": {"initial_state": 1.62, "screening": -0.45}, "alignment_and_images_included_in_r²SCAN_eV": 0.61, "reference_sites_in_r²SCAN": [{"neighbours": "4 Zn at 2.33 Å", "Bader_charge_e": -0.94}]}, {"line": "Zn 2p", "atom": "Zn6", "which": "of the Zn at and around the defect, the one with the largest initial-state shift, which is on or near a site of its own, 3.9 Å from the nearest part of the defect", "neighbours_in_r²SCAN": "4 S at 2.30 to 2.42 Å", "Bader_charge_in_r²SCAN_e": 0.94, "against": "the line of Zn in the perfect crystal", "shift_eV": {"r²SCAN": 0.81, "HSE06": 0.85, "PBEsol": 0.77}, "agreement_between_methods": "The three methods agree on the sign. They span 0.08 eV, or 10% of their mean size.", "parts_in_r²SCAN_eV": {"initial_state": 0.86, "screening": -0.05}, "alignment_and_images_included_in_r²SCAN_eV": 0.6, "reference_sites_in_r²SCAN": [{"neighbours": "4 S at 2.33 Å", "Bader_charge_e": 0.94}]}], "structure_in_r²SCAN": {"shape": "One Pb lies on a 4-fold site of Zn, with 4 S at 2.52 Å.", "largest_force_eV_per_Å": 0.02, "triplet_above_the_closed_shell_at_this_structure_and_k_point_eV": 1.02, "nearest_and_most_shifted_atoms": {"columns": "atom, x, y and z (Å from the defect's middle), Bader charge (e), and initial-state shift (eV; Pb 4f, S 2p and Zn 2p) from its own site in the perfect crystal, or for one of the defect's own atoms from its reference", "rows": ["Pb1 0.000 0.000 0.000 +1.21 +2.36", "S2 1.459 1.457 1.451 -0.79 +1.62", "S3 -1.451 1.457 -1.459 -0.79 +1.61", "S4 1.458 -1.452 -1.458 -0.79 +1.61", "S5 -1.456 -1.458 1.455 -0.79 +1.62", "Zn6 -2.787 0.064 2.784 +0.94 +0.86", "Zn7 -0.062 2.789 2.785 +0.94 +0.86", "Zn8 0.066 -2.788 2.786 +0.94 +0.86", "Zn9 -2.786 -2.788 -0.067 +0.94 +0.86", "Zn10 -2.786 2.789 0.060 +0.94 +0.86", "Zn11 2.789 -2.787 0.061 +0.94 +0.86", "Zn12 2.792 -0.063 2.785 +0.94 +0.86", "Zn13 -2.786 -0.063 -2.791 +0.94 +0.86", "Zn14 -0.061 -2.786 -2.791 +0.94 +0.86", "Zn15 2.790 2.789 -0.067 +0.94 +0.86", "Zn16 2.790 0.065 -2.791 +0.94 +0.86"]}, "references": {"Pb_Zn(0)": "One Pb lies on a 4-fold site of Zn, with 4 S at 2.74 Å."}, "primitive_cell_Å": ["2.6951 -2.6951 0.0000", "-2.6951 0.0000 -2.6951", "2.6951 2.6951 0.0000"], "supercell_matrix": [[-3, 0, 3], [-3, 0, -3], [-3, -6, -3]], "nearest_image_Å": 16.2}, "run_times": ["r²SCAN relaxation in VASP, with core levels and a triplet's single point, 2 runs (216 atoms): 1,865 to 2,037 s each on 16 vCPUs (AMD EPYC, Intel Xeon).", "r²SCAN relaxation of the perfect cell in VASP, with core levels (216 atoms): 794 s on 16 vCPUs (Intel Xeon).", "r²SCAN single point in VASP, and its Bader charges in critic2, 3 runs (216 atoms): 843 to 1,267 s each on 16 vCPUs (Intel Xeon).", "r²SCAN single points without a core hole and with each, in VASP, from a semilocal warm-up, 4 runs (216 atoms): 1,336 to 2,814 s each on 16 vCPUs (AMD EPYC, Intel Xeon).", "HSE06 single point without a core hole, in VASP, from a semilocal warm-up, 2 runs (216 atoms): 3,442 to 4,338 s each on 16 vCPUs (AMD EPYC).", "HSE06 single point with a core hole, in VASP, from a semilocal warm-up, 4 runs (216 atoms): 3,780 to 5,810 s each on 16 vCPUs (AMD EPYC, Intel Xeon).", "PBEsol single points without a core hole and with each, in VASP, from a semilocal warm-up, 3 runs (216 atoms): 1,178 to 1,732 s each on 16 vCPUs (AMD EPYC, Intel Xeon).", "PBEsol single point without a core hole, in VASP, from a semilocal warm-up (216 atoms): 475 s on 16 vCPUs (AMD EPYC)."]}